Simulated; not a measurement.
{"series": "Selective deposition: each inhibitor on Cu(100), with half a layer of Cl in fourfold hollows (c(2×2))", "what_changes": "the inhibitor", "about": "These values are gathered from the members' own records, and the series may have further members that aren't given here. A pair of members is compared in the methods that have both. The methods disagree on it if two put it in opposite orders, each by more than any stated margin, and it's otherwise too close to tell if one is within that margin. Signs are counted likewise. A percentage is null where the mean size is within the margin. Agreement between methods doesn't show that they're right.", "quantities": [{"quantity": "the whole molecule's adsorption energy, in eV", "methods_and_checks": ["Plane-wave PAW DFT on slabs in the DFT code. Learned potentials proposed the structures, r²SCAN+rVV10 converged them, and any other method is a single point on those. Energies have no zero-point terms. The fastest of the searched reactions is taken for each member, by transition-state theory at 250 °C and 10 Pa, so its sort can change along the series. No rate can exceed the gas's collisions with a site. A star marks what is bound to the surface, and an amorphous face is one small patch, whose sites may not be typical. A product can fall back until its by-product leaves, or until a further step uses it up, which is assumed to take a second. An H atom that splits off an arriving molecule on a metal is assumed not to return. This method's transition states missed our check against measurements: r²SCAN+rVV10 put 18 of 19, mostly of small molecules on silicon and metals, lower against the gas than experiments do, and was off by 0.38 eV on average (76% of their mean size, or 3.7 decades in a rate at 250 °C), and rev-vdW-DF2 by 0.30 eV (59%). A second check judged r²SCAN+rVV10's mean errors by pass marks that we fixed beforehand. Its measurements are mostly of small molecules, and its desorptions mostly of weakly bound ones, near 200 K. The 55 free-energy barriers to desorption from metals were 22% off, mostly too high, which passes, but is no better than guessing one value for all (rev-vdW-DF2 was 30% off, mostly too low, and misses). Without Au and Ag r²SCAN+rVV10's error is 32%, which would miss. The 31 on bare oxides and graphite were 18% off, which passes (rev-vdW-DF2 was 29% off, and misses). The 20 prefactors of desorption were 1.5 decades off, mostly too high, which only just passes, but is no better than guessing one value for all. The 16 free-energy barriers to a first reaction on metals were 26% off, mostly too low, which misses (rev-vdW-DF2 was 26% off, mostly too low, and misses). The 14 free-energy barriers to a layer's decomposition on metals were 51% off, mostly too high, which misses, and is no better than guessing one value for all (rev-vdW-DF2 was 50% off, and misses). The worst was four times too high, in a perfect layer that left its fragments no free site, and 3 more layers gave no value. The 10 chances that a precursor reacts at a collision were 4.2 decades off, too high in 8, which misses, and is no better than guessing one value for all (rev-vdW-DF2 was 4.0 decades off, too high in 8, and misses). About half of those references are our estimates from the dose that saturates a face, whereas the calculation is for its best site. The 12 chances that H₂ or CH₄ reacts at a collision with a metal were 1.6 decades off, too high in 12, which passes (rev-vdW-DF2 was 1.0 decades off, too high in 10, and passes). The 43 full layers' densities were 27% off, which misses. On metals the outcome was right for 42 of 43 molecules that react on heating, and 18 of 27 that leave whole, which misses. Another 5 of its slowest cases hadn't ended. No rate was checked for a precursor of Mo, Ru or Hf, on a native oxide, or for any precursor on a layer. These are calculated steps on ideal slabs, and no forecast of whether or where a film grows, even where the methods agree. A rule that we built on such steps called 22 of 50 published cases of selective deposition rightly (44%), where always saying “no selectivity” gets 25."], "members": [{"member": "BuSH [butanethiol]", "r²SCAN+rVV10": -0.43, "rev-vdW-DF2": -0.39, "optB88-vdW": -0.54}, {"member": "SiMe₃(NMe₂) [(dimethylamino)trimethylsilane]", "r²SCAN+rVV10": -0.58, "rev-vdW-DF2": -0.55, "optB88-vdW": -0.76}], "agreement": {"margin": 0.03, "all methods": {"on_each_member's_sign": {"agree": 2, "disagree": 0}, "on_each_pair's_order": {"agree": 1, "disagree": 0}}, "rev-vdW-DF2 against r²SCAN+rVV10": {"on_each_member's_sign": {"agree": 2, "disagree": 0}, "on_each_pair's_order": {"agree": 1, "disagree": 0}, "mean_difference": 0.035, "mean_absolute_difference_as_percent_of_the_mean_size": 6.9, "mean_absolute_difference_in_changes_between_members_as_percent_of_their_mean_size": 6.7}, "optB88-vdW against r²SCAN+rVV10": {"on_each_member's_sign": {"agree": 2, "disagree": 0}, "on_each_pair's_order": {"agree": 1, "disagree": 0}, "mean_difference": -0.145, "mean_absolute_difference_as_percent_of_the_mean_size": 28.7, "mean_absolute_difference_in_changes_between_members_as_percent_of_their_mean_size": 46.7}}}, {"quantity": "the energy of the fastest reaction's top, from the reactants, in eV", "methods_and_checks": ["Plane-wave PAW DFT on slabs in the DFT code. Learned potentials proposed the structures, r²SCAN+rVV10 converged them, and any other method is a single point on those. Energies have no zero-point terms. The fastest of the searched reactions is taken for each member, by transition-state theory at 250 °C and 10 Pa, so its sort can change along the series. No rate can exceed the gas's collisions with a site. A star marks what is bound to the surface, and an amorphous face is one small patch, whose sites may not be typical. A product can fall back until its by-product leaves, or until a further step uses it up, which is assumed to take a second. An H atom that splits off an arriving molecule on a metal is assumed not to return. This method's transition states missed our check against measurements: r²SCAN+rVV10 put 18 of 19, mostly of small molecules on silicon and metals, lower against the gas than experiments do, and was off by 0.38 eV on average (76% of their mean size, or 3.7 decades in a rate at 250 °C), and rev-vdW-DF2 by 0.30 eV (59%). A second check judged r²SCAN+rVV10's mean errors by pass marks that we fixed beforehand. Its measurements are mostly of small molecules, and its desorptions mostly of weakly bound ones, near 200 K. The 55 free-energy barriers to desorption from metals were 22% off, mostly too high, which passes, but is no better than guessing one value for all (rev-vdW-DF2 was 30% off, mostly too low, and misses). Without Au and Ag r²SCAN+rVV10's error is 32%, which would miss. The 31 on bare oxides and graphite were 18% off, which passes (rev-vdW-DF2 was 29% off, and misses). The 20 prefactors of desorption were 1.5 decades off, mostly too high, which only just passes, but is no better than guessing one value for all. The 16 free-energy barriers to a first reaction on metals were 26% off, mostly too low, which misses (rev-vdW-DF2 was 26% off, mostly too low, and misses). The 14 free-energy barriers to a layer's decomposition on metals were 51% off, mostly too high, which misses, and is no better than guessing one value for all (rev-vdW-DF2 was 50% off, and misses). The worst was four times too high, in a perfect layer that left its fragments no free site, and 3 more layers gave no value. The 10 chances that a precursor reacts at a collision were 4.2 decades off, too high in 8, which misses, and is no better than guessing one value for all (rev-vdW-DF2 was 4.0 decades off, too high in 8, and misses). About half of those references are our estimates from the dose that saturates a face, whereas the calculation is for its best site. The 12 chances that H₂ or CH₄ reacts at a collision with a metal were 1.6 decades off, too high in 12, which passes (rev-vdW-DF2 was 1.0 decades off, too high in 10, and passes). The 43 full layers' densities were 27% off, which misses. On metals the outcome was right for 42 of 43 molecules that react on heating, and 18 of 27 that leave whole, which misses. Another 5 of its slowest cases hadn't ended. No rate was checked for a precursor of Mo, Ru or Hf, on a native oxide, or for any precursor on a layer. These are calculated steps on ideal slabs, and no forecast of whether or where a film grows, even where the methods agree. A rule that we built on such steps called 22 of 50 published cases of selective deposition rightly (44%), where always saying “no selectivity” gets 25."], "members": [{"member": "BuSH [butanethiol]", "note": "Cl* + BuSH → SBu* + HCl.", "r²SCAN+rVV10": 0.85, "rev-vdW-DF2": 0.77, "optB88-vdW": 0.66}, {"member": "SiMe₃(NMe₂) [(dimethylamino)trimethylsilane]", "note": "SiMe₃(NMe₂) → C₅H₁₄NSi* + H*, by C–H scission, on the face's metal atoms.", "r²SCAN+rVV10": 0.98, "rev-vdW-DF2": 0.96, "optB88-vdW": 0.77}], "agreement": {"margin": 0.03, "all methods": {"on_each_member's_sign": {"agree": 2, "disagree": 0}, "on_each_pair's_order": {"agree": 1, "disagree": 0}}, "rev-vdW-DF2 against r²SCAN+rVV10": {"on_each_member's_sign": {"agree": 2, "disagree": 0}, "on_each_pair's_order": {"agree": 1, "disagree": 0}, "mean_difference": -0.05, "mean_absolute_difference_as_percent_of_the_mean_size": 5.5, "mean_absolute_difference_in_changes_between_members_as_percent_of_their_mean_size": 46.2}, "optB88-vdW against r²SCAN+rVV10": {"on_each_member's_sign": {"agree": 2, "disagree": 0}, "on_each_pair's_order": {"agree": 1, "disagree": 0}, "mean_difference": -0.2, "mean_absolute_difference_as_percent_of_the_mean_size": 21.9, "mean_absolute_difference_in_changes_between_members_as_percent_of_their_mean_size": 15.4}}}, {"quantity": "the fastest reaction's barrier from the bound molecule, in eV", "methods_and_checks": ["Plane-wave PAW DFT on slabs in the DFT code. Learned potentials proposed the structures, r²SCAN+rVV10 converged them, and any other method is a single point on those. Energies have no zero-point terms. The fastest of the searched reactions is taken for each member, by transition-state theory at 250 °C and 10 Pa, so its sort can change along the series. No rate can exceed the gas's collisions with a site. A star marks what is bound to the surface, and an amorphous face is one small patch, whose sites may not be typical. A product can fall back until its by-product leaves, or until a further step uses it up, which is assumed to take a second. An H atom that splits off an arriving molecule on a metal is assumed not to return. This method's transition states missed our check against measurements: r²SCAN+rVV10 put 18 of 19, mostly of small molecules on silicon and metals, lower against the gas than experiments do, and was off by 0.38 eV on average (76% of their mean size, or 3.7 decades in a rate at 250 °C), and rev-vdW-DF2 by 0.30 eV (59%). A second check judged r²SCAN+rVV10's mean errors by pass marks that we fixed beforehand. Its measurements are mostly of small molecules, and its desorptions mostly of weakly bound ones, near 200 K. The 55 free-energy barriers to desorption from metals were 22% off, mostly too high, which passes, but is no better than guessing one value for all (rev-vdW-DF2 was 30% off, mostly too low, and misses). Without Au and Ag r²SCAN+rVV10's error is 32%, which would miss. The 31 on bare oxides and graphite were 18% off, which passes (rev-vdW-DF2 was 29% off, and misses). The 20 prefactors of desorption were 1.5 decades off, mostly too high, which only just passes, but is no better than guessing one value for all. The 16 free-energy barriers to a first reaction on metals were 26% off, mostly too low, which misses (rev-vdW-DF2 was 26% off, mostly too low, and misses). The 14 free-energy barriers to a layer's decomposition on metals were 51% off, mostly too high, which misses, and is no better than guessing one value for all (rev-vdW-DF2 was 50% off, and misses). The worst was four times too high, in a perfect layer that left its fragments no free site, and 3 more layers gave no value. The 10 chances that a precursor reacts at a collision were 4.2 decades off, too high in 8, which misses, and is no better than guessing one value for all (rev-vdW-DF2 was 4.0 decades off, too high in 8, and misses). About half of those references are our estimates from the dose that saturates a face, whereas the calculation is for its best site. The 12 chances that H₂ or CH₄ reacts at a collision with a metal were 1.6 decades off, too high in 12, which passes (rev-vdW-DF2 was 1.0 decades off, too high in 10, and passes). The 43 full layers' densities were 27% off, which misses. On metals the outcome was right for 42 of 43 molecules that react on heating, and 18 of 27 that leave whole, which misses. Another 5 of its slowest cases hadn't ended. No rate was checked for a precursor of Mo, Ru or Hf, on a native oxide, or for any precursor on a layer. These are calculated steps on ideal slabs, and no forecast of whether or where a film grows, even where the methods agree. A rule that we built on such steps called 22 of 50 published cases of selective deposition rightly (44%), where always saying “no selectivity” gets 25."], "members": [{"member": "BuSH [butanethiol]", "note": "Cl* + BuSH → SBu* + HCl.", "r²SCAN+rVV10": 1.27, "rev-vdW-DF2": 1.16, "optB88-vdW": 1.19}, {"member": "SiMe₃(NMe₂) [(dimethylamino)trimethylsilane]", "note": "SiMe₃(NMe₂) → C₅H₁₄NSi* + H*, by C–H scission, on the face's metal atoms.", "r²SCAN+rVV10": 1.56, "rev-vdW-DF2": 1.51, "optB88-vdW": 1.53}], "agreement": {"margin": 0.03, "all methods": {"on_each_member's_sign": {"agree": 2, "disagree": 0}, "on_each_pair's_order": {"agree": 1, "disagree": 0}}, "rev-vdW-DF2 against r²SCAN+rVV10": {"on_each_member's_sign": {"agree": 2, "disagree": 0}, "on_each_pair's_order": {"agree": 1, "disagree": 0}, "mean_difference": -0.08, "mean_absolute_difference_as_percent_of_the_mean_size": 5.7, "mean_absolute_difference_in_changes_between_members_as_percent_of_their_mean_size": 20.7}, "optB88-vdW against r²SCAN+rVV10": {"on_each_member's_sign": {"agree": 2, "disagree": 0}, "on_each_pair's_order": {"agree": 1, "disagree": 0}, "mean_difference": -0.055, "mean_absolute_difference_as_percent_of_the_mean_size": 3.9, "mean_absolute_difference_in_changes_between_members_as_percent_of_their_mean_size": 17.2}}}, {"quantity": "the fastest reaction's effective free-energy barrier G at 250 °C and 10 Pa, in eV, such that its rate for a site is (kT/h) exp(−G/kT)", "methods_and_checks": ["Plane-wave PAW DFT on slabs in the DFT code. Learned potentials proposed the structures, r²SCAN+rVV10 converged them, and any other method is a single point on those. Energies have no zero-point terms. The fastest of the searched reactions is taken for each member, by transition-state theory at 250 °C and 10 Pa, so its sort can change along the series. No rate can exceed the gas's collisions with a site. A star marks what is bound to the surface, and an amorphous face is one small patch, whose sites may not be typical. A product can fall back until its by-product leaves, or until a further step uses it up, which is assumed to take a second. An H atom that splits off an arriving molecule on a metal is assumed not to return. This method's transition states missed our check against measurements: r²SCAN+rVV10 put 18 of 19, mostly of small molecules on silicon and metals, lower against the gas than experiments do, and was off by 0.38 eV on average (76% of their mean size, or 3.7 decades in a rate at 250 °C), and rev-vdW-DF2 by 0.30 eV (59%). A second check judged r²SCAN+rVV10's mean errors by pass marks that we fixed beforehand. Its measurements are mostly of small molecules, and its desorptions mostly of weakly bound ones, near 200 K. The 55 free-energy barriers to desorption from metals were 22% off, mostly too high, which passes, but is no better than guessing one value for all (rev-vdW-DF2 was 30% off, mostly too low, and misses). Without Au and Ag r²SCAN+rVV10's error is 32%, which would miss. The 31 on bare oxides and graphite were 18% off, which passes (rev-vdW-DF2 was 29% off, and misses). The 20 prefactors of desorption were 1.5 decades off, mostly too high, which only just passes, but is no better than guessing one value for all. The 16 free-energy barriers to a first reaction on metals were 26% off, mostly too low, which misses (rev-vdW-DF2 was 26% off, mostly too low, and misses). The 14 free-energy barriers to a layer's decomposition on metals were 51% off, mostly too high, which misses, and is no better than guessing one value for all (rev-vdW-DF2 was 50% off, and misses). The worst was four times too high, in a perfect layer that left its fragments no free site, and 3 more layers gave no value. The 10 chances that a precursor reacts at a collision were 4.2 decades off, too high in 8, which misses, and is no better than guessing one value for all (rev-vdW-DF2 was 4.0 decades off, too high in 8, and misses). About half of those references are our estimates from the dose that saturates a face, whereas the calculation is for its best site. The 12 chances that H₂ or CH₄ reacts at a collision with a metal were 1.6 decades off, too high in 12, which passes (rev-vdW-DF2 was 1.0 decades off, too high in 10, and passes). The 43 full layers' densities were 27% off, which misses. On metals the outcome was right for 42 of 43 molecules that react on heating, and 18 of 27 that leave whole, which misses. Another 5 of its slowest cases hadn't ended. No rate was checked for a precursor of Mo, Ru or Hf, on a native oxide, or for any precursor on a layer. These are calculated steps on ideal slabs, and no forecast of whether or where a film grows, even where the methods agree. A rule that we built on such steps called 22 of 50 published cases of selective deposition rightly (44%), where always saying “no selectivity” gets 25."], "members": [{"member": "BuSH [butanethiol]", "note": "Cl* + BuSH → SBu* + HCl. In r²SCAN+rVV10 that rate is 10^-9.6 s⁻¹.", "r²SCAN+rVV10": 2.35, "rev-vdW-DF2": 2.28, "optB88-vdW": 2.16}, {"member": "SiMe₃(NMe₂) [(dimethylamino)trimethylsilane]", "note": "SiMe₃(NMe₂) → C₅H₁₄NSi* + H*, by C–H scission, on the face's metal atoms. In r²SCAN+rVV10 that rate is 10^-10.6 s⁻¹. By r²SCAN+rVV10 at 250 °C its H could return within a second, so its rate holds only if that H is carried off.", "r²SCAN+rVV10": 2.45, "rev-vdW-DF2": 2.43, "optB88-vdW": 2.24}], "agreement": {"margin": 0.05, "all methods": {"on_each_member's_sign": {"agree": 2, "disagree": 0}, "on_each_pair's_order": {"agree": 1, "disagree": 0}}, "rev-vdW-DF2 against r²SCAN+rVV10": {"on_each_member's_sign": {"agree": 2, "disagree": 0}, "on_each_pair's_order": {"agree": 1, "disagree": 0}, "mean_difference": -0.045, "mean_absolute_difference_as_percent_of_the_mean_size": 1.9, "mean_absolute_difference_in_changes_between_members_as_percent_of_their_mean_size": 50.0}, "optB88-vdW against r²SCAN+rVV10": {"on_each_member's_sign": {"agree": 2, "disagree": 0}, "on_each_pair's_order": {"agree": 1, "disagree": 0}, "mean_difference": -0.2, "mean_absolute_difference_as_percent_of_the_mean_size": 8.3, "mean_absolute_difference_in_changes_between_members_as_percent_of_their_mean_size": 20.0}}}]}